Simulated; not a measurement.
{"formula": "Tl3La2PuS6", "space_group": "C2/m", "property": "effective masses", "method": {"name": "r²SCAN+rVV10 without spin–orbit coupling or phonons, as the bare bands' conductivity masses, averaged over each edge's carriers at 300 K", "program": "The DFT code and BoltzTraP2 26.3.1"}, "notes": ["A carrier's mass is the harmonic mean over directions.", "The distance to the next band is the least at one k-point, among the states within 0.1 eV of the edge.", "The masses are averaged over magnetic domains.", "The moments are held in their order, which a real crystal may have lost at 300 K. Another order, even of nearly the same energy, can halve or double a heavy mass.", "Values are capped at 50 mₑ. A heavier mass is only rough, and the interpolation's noise can make it far too light.", "In reality an actinide's 5f bands are much changed by spin–orbit coupling and by correlation, which are left out, so the figures for any edge that is made of them are only a rough guide.", "The remaining notes are on the crystal's structure and ground state.", "A partly filled 5f shell has several states in r²SCAN, and a calculation can end in one that is up to 0.1 eV per atom above the lowest, with another gap and another ranking of the magnetic orders.", "r²SCAN puts the filled 5f levels of plutonium too high and the empty ones too low, so the real gap may be much wider than r²SCAN's.", "With spin–orbit coupling a gap in r²SCAN+rVV10 is usually too narrow, so it needn't be nearer the real one than the gap without.", "r²SCAN+rVV10 can choose the wrong magnetic order, or give one to a crystal that really has none."], "caution": "Some of these results are doubtful; see the notes after them.", "structure": {"cell": {"a": 7.298, "b": 12.599, "c": 7.747, "beta": 108.23}, "sites": [["Tl", "2a", 0, 0, 0], ["Tl", "4g", 0, 0.3326, 0], ["La", "4h", 0, 0.1665, 0.5], ["Pu", "2d", 0, 0.5, 0.5], ["S", "4i", 0.2442, 0, 0.7082], ["S", "8j", 0.231, 0.3377, 0.7053]], "relaxed_in": "r²SCAN+rVV10", "starting_structure": "a calculated one from the Alexandria database"}, "values": {"electron_mass_mₑ": "over 50", "electron_masses_by_direction_mₑ": {"along b": "over 50", "at 20° from a": "over 50", "at 20° from the normal to the ab plane": "over 50"}, "electron_density_of_states_mass_mₑ": 14, "effective_density_of_conduction_states_at_300_K_per_cm3": 1.3e+21, "distance_to_the_next_conduction_band_of_its_spin_eV": 0.06, "hole_mass_mₑ": "over 50", "hole_masses_by_direction_mₑ": {"along c": "over 50", "along b": "over 50", "normal to the bc plane": "over 50"}, "hole_density_of_states_mass_mₑ": 20, "effective_density_of_valence_states_at_300_K_per_cm3": 2.3e+21, "distance_to_the_next_valence_band_of_its_spin_eV": 0.13}, "ground_state": {"method": "r²SCAN+rVV10", "program": "dft", "energy_above_hull_meV_per_atom": 9, "magnetic_order": "antiferromagnetic"}, "notes_on_the_results": {"notes": ["Electrons: 76 mₑ along b, 98 at 20° from a and 130 at 20° from the normal to the ab plane, with a harmonic mean of 96. Their density-of-states mass, with all bands and valleys, is 13.8 mₑ. At the edge's own wavevector, the next band of its spin lies 0.16 eV higher. Among the states within 0.1 eV of the edge, that vertical distance falls to about 0.06 eV.", "Holes: 210 mₑ along c, 380 along b and 690 normal to the bc plane, with a harmonic mean of 340. Their density-of-states mass, with all bands and valleys, is 20.2 mₑ. At the edge's own wavevector, the next band of its spin lies 0.15 eV lower. Among the states within 0.1 eV of the edge, that vertical distance falls to about 0.13 eV.", "HSE06 puts a band edge in another valley, so the masses may differ from these.", "The gap of these bands, 0.97 eV, is well under HSE06's, 2.59, so their edges may be other states than the real ones, or have other shapes.", "The magnetic cell is twice as large as the crystal's primitive cell. That folds the bands, so the next band can be the same one, brought from another wavevector.", "The remaining notes are on the crystal's structure and ground state.", "The ground state's moments on plutonium are the spins alone, without the orbital moments that spin–orbit coupling brings. The real moments on plutonium, and their order, may be quite different, or they may vanish."], "on_the_method": {"known_error": "We have no test on magnets or on bands as narrow as its electrons' and holes', whose masses depend strongly on the functional, and whose real carriers often hop as small polarons."}}, "run_times": {"this_property": ["r²SCAN+rVV10 single point with band energies, 4 runs (24 atoms, 90 k-points, spin-polarised): from 46 min (bands at 320 k-points) to 71 min (bands at 36 k-points) on 16 vCPUs (Intel Xeon), summing to 3.7 h.", "BoltzTraP2, band interpolation and Boltzmann transport (24 atoms, 10 bands, 46 irreducible k-points): 3 s on 4 vCPUs (AMD EPYC).", "Together these used 60 vCPU-hours."]}}